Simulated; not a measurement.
{"formula": "La2Ni2Zn3Al", "space_group": "Cm", "property": "electric field gradients and quadrupole couplings", "method": {"name": "r²SCAN", "program": "our DFT code", "known_error": "In our tests on 74 crystals, 83 quadrupole couplings of various elements lay typically 10% from the measured ones, and within 25% four times in five, though small ones can be far off."}, "notes": ["The gradients are for atoms at rest. Vzz is the tensor's principal value of largest size. A coupling is the size of eQVzz/h, for the isotope's tabulated quadrupole moment Q (Stone, IAEA, INDC(NDS)-0833, 2021). A site's number counts its element's sites in the structure's order."], "caution": "Some of these results are doubtful; see the notes after them.", "values": {"sites": {"La1": {"Vzz_1e21_V_per_m2": -8.37, "asymmetry": 0.36, "isotope": "139La", "quadrupole_coupling_size_MHz": 41.7, "highest_NQR_line_MHz": 8.81}, "La2": {"Vzz_1e21_V_per_m2": -8.67, "asymmetry": 0.46, "isotope": "139La", "quadrupole_coupling_size_MHz": 43.2, "highest_NQR_line_MHz": 9.06}, "Ni1": {"Vzz_1e21_V_per_m2": 10.5, "asymmetry": 0.14, "isotope": "61Ni", "quadrupole_coupling_size_MHz": 41.3, "highest_NQR_line_MHz": 20.7}, "Ni2": {"Vzz_1e21_V_per_m2": 9.07, "asymmetry": 0.14, "isotope": "61Ni", "quadrupole_coupling_size_MHz": 35.5, "highest_NQR_line_MHz": 17.8}, "Zn1": {"Vzz_1e21_V_per_m2": 3.68, "asymmetry": 0.13, "isotope": "67Zn", "quadrupole_coupling_size_MHz": 10.8, "highest_NQR_line_MHz": 3.24}, "Zn2": {"Vzz_1e21_V_per_m2": 3.65, "asymmetry": 0.03, "isotope": "67Zn", "quadrupole_coupling_size_MHz": 10.8, "highest_NQR_line_MHz": 3.23}, "Zn3": {"Vzz_1e21_V_per_m2": 3.62, "asymmetry": 0.21, "isotope": "67Zn", "quadrupole_coupling_size_MHz": 10.7, "highest_NQR_line_MHz": 3.17}, "Al": {"Vzz_1e21_V_per_m2": 1.75, "asymmetry": 0.09, "Vzz_axis": "at 69° to its shortest bond (to Ni)", "isotope": "27Al", "quadrupole_coupling_size_MHz": 6.19, "highest_NQR_line_MHz": 1.85}}}, "structure": {"cell": {"a": 9.773, "b": 4.165, "c": 7.312, "beta": 90.02}, "sites": [["La", "2a", 0, 0, 0], ["La", "2a", 0.1052, 0, 0.4909], ["Ni", "2a", 0.2637, 0, 0.9838], ["Ni", "2a", 0.8349, 0, 0.4951], ["Zn", "2a", 0.3855, 0, 0.2965], ["Zn", "2a", 0.3905, 0, 0.6837], ["Zn", "2a", 0.7175, 0, 0.1863], ["Al", "2a", 0.7196, 0, 0.7985]], "relaxed_in": "r²SCAN", "starting_structure": "a calculated one from the Open Quantum Materials Database"}, "ground_state": {"method": "r²SCAN", "program": "our DFT code", "energy_above_hull_meV_per_atom": 17, "magnetic_order": "none"}, "notes_on_the_results": {"notes": ["By Löwdin's projections, Al's p orbital along the axis of Vzz holds 0.90 electrons, and the two across it 0.91 each on average. These counts move charge from anions to cations, so they compare only between sites with like neighbours, and to about 0.03 electron. In our tests an imbalance of under 0.2 electron followed the gradient poorly.", "The gradient at Ni1 and Ni2 is less sure than the known error says. In our repeats of gradients over 0.3 × 10²¹ V/m² that passed our other checks, our DFT code's and VASP's sizes differed by over a quarter at 17 of 48 sites of Ni and 12 of 44 of Ir, against 4% of all others.", "At La1, La2, Ni1, Ni2, Zn1, Zn2 and Zn3, a coarser mesh of k-points may change the gradient by up to a quarter, or by 0.04 × 10²¹ V/m² where it is small."]}, "run_times": {"this_property": ["Our DFT code, r²SCAN single point with electric field gradients, 2 runs (8 atoms): 48 s (1,344 k-points) and 95 s (2,916 k-points) on 16 vCPUs (AMD EPYC).", "Our DFT code, r²SCAN single point (8 atoms, 576 k-points): 26 s on 16 vCPUs (AMD EPYC).", "Together these used 45 vCPU-minutes."]}}